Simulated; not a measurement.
{"formula": "Ba6SbB3S12", "space_group": "P2_1/c", "property": "the band gap in LAK, TASK, mTASK or HLE17, semilocal stand-ins for a hybrid", "method": {"name": "a meta-GGA made for gaps, starting from the crystal as relaxed in r²SCAN+rVV10", "program": "VASP 6.6.1", "settings": {"functional": "LAK"}, "in_general": "Each meta-GGA is self-consistent on the ground state's structure and magnetic order, without spin–orbit coupling. Against measured gaps, our mean signed errors for s–p semiconductors and for insulators over 4.5 eV were: TASK +0.1 and −0.5 eV, mTASK +0.4 and +0.5, LAK −0.2 and −2.4, HLE17 −0.3 and −1.7, and r²SCAN −0.6 and −2.5. All were low for oxides with empty d shells, and TASK averaged −0.7 in oxides and fluorides. VASP gives the levels, and our own scripts find the band edges. Any check in GPAW calls Libxc through a wrapper of our own for LAK and HLE17, and makes some of its PAW files afresh."}, "structure": {"cell": {"a": 12.895, "b": 21.103, "c": 8.396, "beta": 101.65}, "sites": [["Ba", "4e", 0.0121, 0.1588, 0.3728], ["Ba", "4e", 0.1091, 0.6316, 0.658], ["Ba", "4e", 0.2642, 0.0825, 0.0585], ["Ba", "4e", 0.2694, 0.0129, 0.5495], ["Ba", "4e", 0.3678, 0.6376, 0.4047], ["Ba", "4e", 0.485, 0.6669, 0.9702], ["Sb", "4e", 0.2607, 0.248, 0.2368], ["B", "4e", 0.0568, 0.0056, 0.7688], ["B", "4e", 0.2357, 0.7201, 0.0274], ["B", "4e", 0.471, 0.5315, 0.7335], ["S", "4e", 0.0784, 0.0194, 0.2382], ["S", "4e", 0.0922, 0.0849, 0.71], ["S", "4e", 0.1119, 0.2046, 0.0369], ["S", "4e", 0.1317, 0.7384, 0.3929], ["S", "4e", 0.1654, 0.5483, 0.3458], ["S", "4e", 0.2301, 0.6343, 0.0315], ["S", "4e", 0.2636, 0.1536, 0.4172], ["S", "4e", 0.3359, 0.5566, 0.7295], ["S", "4e", 0.3447, 0.7397, 0.6598], ["S", "4e", 0.4096, 0.2062, 0.1272], ["S", "4e", 0.4344, 0.4113, 0.315], ["S", "4e", 0.4939, 0.5493, 0.2042]], "relaxed_in": "r²SCAN+rVV10", "starting_structure": "a measured one from the Crystallography Open Database"}, "values": {"band_gap_in_LAK_in_eV": null, "excess_of_the_least_direct_gap_over_the_band_gap_in_LAK_in_eV": null}, "notes_on_the_results": {"notes": ["Band gap in LAK, by VASP, on the structure that r²SCAN+rVV10 gave: not settled, since VASP was stopped at our time limit for one cycle."]}, "run_times": {"this_calculation": ["VASP, LAK ground state and band-edge search, unfinished (88 atoms, 6 k-points): 5.5 h on 60 vCPUs (AMD EPYC)."]}}